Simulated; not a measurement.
{"formula": "Ga5Al2", "space_group": "P4/mbm", "property": "electric field gradients and quadrupole couplings", "method": {"name": "r²SCAN", "program": "dft", "known_error": "In our tests on 74 crystals, 83 quadrupole couplings of various elements lay typically 10% from the measured ones, and within 25% four times in five, though small ones can be far off."}, "notes": ["The gradients are for atoms at rest. Vzz is the tensor's principal value of largest size. A coupling is the size of eQVzz/h, for the isotope's tabulated quadrupole moment Q (Stone, IAEA, INDC(NDS)-0833, 2021). A site's number counts its element's sites in the structure's order."], "caution": "Some of these results are doubtful; see the notes after them.", "structure": {"cell": {"a": 9.339, "c": 2.791}, "sites": [["Ga", "2c", 0, 0.5, 0.5], ["Ga", "8j", 0.0609, 0.2045, 0.5], ["Al", "4g", 0.1817, 0.6817, 0]], "relaxed_in": "r²SCAN", "starting_structure": "a calculated one from the Open Quantum Materials Database"}, "values": {"sites": {"Ga1": {"Vzz_1e21_V_per_m2": -1.97, "asymmetry": 0.36, "isotope": "69Ga", "quadrupole_coupling_size_MHz": 8.15, "highest_NQR_line_MHz": 4.16}, "Ga2": {"Vzz_1e21_V_per_m2": 3.17, "asymmetry": 0.27, "isotope": "69Ga", "quadrupole_coupling_size_MHz": 13.1, "highest_NQR_line_MHz": 6.62}, "Al": {"Vzz_1e21_V_per_m2": 0.76, "asymmetry": 0.45, "Vzz_axis": "at right angles to c", "isotope": "27Al", "quadrupole_coupling_size_MHz": 2.71, "highest_NQR_line_MHz": 0.783}}}, "ground_state": {"method": "r²SCAN", "program": "dft", "energy_above_hull_meV_per_atom": 94, "magnetic_order": "none"}, "notes_on_the_results": {"notes": ["At Al, a coarser mesh of k-points changes the gradient by 6%.", "By Löwdin's projections, Al's p orbital along the axis of Vzz holds 0.59 electrons, and the two across it 0.63 each on average. These counts move charge from anions to cations, so they compare only between sites with like neighbours, and to about 0.03 electron. In our tests an imbalance of under 0.2 electron followed the gradient poorly.", "At Ga1 and Ga2, a coarser mesh of k-points may change the gradient by up to a quarter, or by 0.04 × 10²¹ V/m² where it is small."]}, "run_times": {"this_property": ["r²SCAN single point with electric field gradients (14 atoms, 750 k-points): 8 s on 16 vCPUs (AMD EPYC).", "r²SCAN single point with electric field gradients (14 atoms, 352 k-points): 31 s on 4 vCPUs (Intel Xeon).", "r²SCAN single point (14 atoms, 352 k-points): 48 s on 4 vCPUs (Intel Xeon).", "Together these used 7.4 vCPU-minutes."]}}